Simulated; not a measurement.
{"formula": "CsPbBiS3", "space_group": "P2_1/m", "property": "relaxed structure and formation energy", "method": {"name": "r²SCAN+rVV10", "program": "dft"}, "notes": ["A learned potential took the relaxation's first steps, and DFT finished it. No distortion of lower symmetry was looked for, except any that an order of spins or orbitals brings, so the crystal may be unstable against one.", "The values with spin–orbit coupling rest on a further run, with no atom moved. All the others leave it out. In our tests on four compounds of Pb, formation energies lay 0.12 eV per atom below measured enthalpies on average without the coupling, and 0.03 below with it.", "The hull is built from a list of measured and predicted phases of these elements, in the same method. Most of those were relaxed by a learned potential and then loosely by DFT, which in a few left the potential's cell as it was.", "Without spin–orbit coupling, which lowers free atoms of Tl, Pb, Bi and Po, the cohesive energy is too high.", "A label such as S1 counts that element's sites, in the structure's order.", "The formation energy is relative to bcc Cs, fcc Pb, rhombohedral Bi and orthorhombic S₈.", "Our list of phases has no other structure of this formula, so none was compared.", "Without spin–orbit coupling, the gap in r²SCAN+rVV10 of a compound of Pb, Bi or Po can be far wider than the real one, as it is in PbTe and Bi₂Te₃.", "With spin–orbit coupling a gap in r²SCAN+rVV10 is usually too narrow, so it needn't be nearer the real one than the gap without."], "caution": "Some of these results are doubtful; see the notes after them.", "values": {"formation_energy_eV_per_atom": -0.848, "energy_above_hull_meV_per_atom": 0, "cohesive_energy_eV_per_atom": 3.46, "band_gap_eV": 1.67, "gap_is_direct": false, "least_direct_gap_eV": 1.84, "density_g_per_cm3": 6.1, "volume_Å3_per_atom": 29.29, "magnetic_order": "none", "formation_energy_with_spin_orbit_eV_per_atom": -0.757, "band_gap_with_spin_orbit_eV": 1.12, "least_direct_gap_with_spin_orbit_eV": 1.29, "dimensions_of_bonding": 3, "is_polar": false, "nearest_neighbours_Å": {"Pb–S": 2.69, "Bi–S": 2.78, "Cs–S": 3.41}, "neighbours": {"Cs": "6 S (1 at 3.41, 2 at 3.42 and 3 at 3.50 Å)", "Pb": "5 S (1 at 2.69, 2 at 2.79 and 2 at 3.26 Å) [1 more S at 3.68 Å]", "Bi": "6 S at 2.78 to 2.90 Å [BiS₆ octahedron, angles 86 to 95°]", "S1": "3 Bi (2 at 2.82 and 1 at 2.90 Å) and 3 Cs at 3.50 Å", "S2": "3 Pb (1 at 2.69 and 2 at 3.26 Å), 2 Bi at 2.89 Å and 1 Cs at 3.41 Å", "S3": "1 Bi at 2.78 Å, 2 Pb at 2.79 Å and 2 Cs at 3.42 Å"}, "shortest_distances_of_other_pairs_Å": {"Cs–Pb": 3.99}, "lowest_mixture_of_other_formulas": [{"formula": "CsBiS2", "space_group": "R-3m", "share_of_atoms": 0.667, "formation_energy_eV_per_atom": -0.935, "structure_is_by_analogy": true}, {"formula": "PbS", "space_group": "Fm-3m", "share_of_atoms": 0.333, "formation_energy_eV_per_atom": -0.671, "structure_is_from": "the Materials Project"}], "energy_above_that_mixture_meV_per_atom": -1}, "structure": {"cell": {"a": 8.445, "b": 4.161, "c": 12.498, "beta": 126.85}, "sites": [["Cs", "2e", 0.099, 0.25, 0.1838], ["Pb", "2e", 0.7657, 0.25, 0.4986], ["Bi", "2e", 0.4179, 0.25, 0.8323], ["S", "2e", 0.3129, 0.25, 0.015], ["S", "2e", 0.8645, 0.25, 0.33], ["S", "2e", 0.5, 0.25, 0.6477]], "relaxed_in": "r²SCAN+rVV10", "before_relaxation": {"source": "a calculated one from the Alexandria database", "space_group": "P2_1/m", "cell": {"a": 8.686, "b": 4.158, "c": 13.732, "beta": 105.78}, "sites": [["Cs", "2e", 0.0026, 0.25, 0.1558], ["Pb", "2e", 0.5003, 0.25, 0.3744], ["Bi", "2e", 0.5012, 0.25, 0.8765], ["S", "2e", 0.3023, 0.25, 0.0043], ["S", "2e", 0.677, 0.25, 0.2434], ["S", "2e", 0.684, 0.25, 0.7215]]}}, "notes_on_the_results": {"notes": ["The crystal's relaxation moved far from the starting structure.", "Through its 5 S, Pb shares edges with 4 Pb and 3 Bi, and corners with 2 Bi. Through its 6 S, Bi shares edges with 3 Pb and 4 Bi, and corners with 2 Pb. That count leaves out Cs.", "The crystal's strongest bonds, judged by their lengths, formed layers before its relaxation, and now form a three-dimensional network. A bond that joins them, Cs–Pb, has shortened from 7.03 to 3.99 Å.", "No moments survive from a start with parallel spins.", "The band gap is indirect, from a point near k = (0.02, 0, −0.14) to the zone-boundary point k = (0, 0, 0.5). At their nearest, the two edges' k-points lie 0.24 Å⁻¹ apart. The least direct gap lies at a point near k = (0.02, 0, −0.4). Here k is in the reciprocal axes of the conventional cell."], "on_the_method": {"known_error": "On compounds with a large volume per atom in our tests, it missed measured formation enthalpies by 0.06 eV per atom and volumes by 1.7% on average. Its competing phases and elements may have used any of our builds. Put on one zero, their energies agreed within 0.13 meV per atom in nine of ten, but about one magnetic run in fifty ended in another state."}}, "run_times": {"relaxation_and_ground_state": ["The learned potential PET-MAD, first guess at the structure, which DFT may not use (12 atoms): 13 s on 4 vCPUs (AMD EPYC).", "r²SCAN+rVV10 single point, 2 runs (12 atoms, 24 k-points): 15 s and 17 s (spin-polarised) on 4 vCPUs (Intel Xeon).", "r²SCAN+rVV10 single point (12 atoms, 120 k-points): 13 s on 16 vCPUs (Intel Xeon).", "r²SCAN+rVV10 relaxation, 2 runs (12 atoms): 13 s (30 k-points, 7 steps) and 27 s (24 k-points, 17 steps) on 16 vCPUs (Intel Xeon).", "r²SCAN+rVV10 single point with band energies, 3 runs (12 atoms, 30 k-points): from 7 s (bands at 72 k-points) to 14 s (bands at 50 k-points) on 16 vCPUs (Intel Xeon), summing to 33 s.", "r²SCAN+rVV10+SOC single point with band energies, 2 runs (12 atoms, 24 k-points): 12 s (with a search for the band edges over many further k-points) and 22 s (bands at 16 k-points) on 16 vCPUs (Intel Xeon).", "Together these used 35 vCPU-minutes."]}}